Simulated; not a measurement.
{"formula": "BaSbO2Cl", "space_group": "Cmcm", "property": "Bader charges", "method": {"name": "r²SCAN, with Bader's analysis of the density", "program": "our DFT code", "known_error": "In our tests on over 100 crystals, our DFT code's and VASP's mean charges of an element differed by 0.01 e in the median, and by about 0.3 e at most, in perchlorates, where our DFT code's match a calculation with all the electrons."}, "notes": ["A Bader charge is not an oxidation state: in a salt it's usually smaller, and in an alloy it also counts how the atoms share the space.", "Our own script averages the atoms' charges, and gives any maximum of the density on a bond between two like atoms of a non-metal or metalloid to those atoms.", "The values leave out spin–orbit coupling.", "The remaining notes are on the crystal's structure and ground state.", "The gap in r²SCAN is typically 20 to 30% too narrow, by our tests."], "values": {"mean_charges_e": {"Ba": 1.62, "Sb": 1.87, "O": -1.33, "Cl": -0.83}, "mean_basin_volumes_Å3": {"Ba": 24.7, "Sb": 20.3, "O": 14.7, "Cl": 30.8}}, "structure": {"cell": {"a": 5.88, "b": 12.924, "c": 5.544}, "sites": [["Ba", "4c", 0, 0.1278, 0.25], ["Sb", "4c", 0, 0.4311, 0.25], ["O", "8e", 0.2837, 0, 0], ["Cl", "4c", 0, 0.7518, 0.25]], "relaxed_in": "r²SCAN", "starting_structure": "a measured one from the Crystallography Open Database"}, "ground_state": {"method": "r²SCAN", "program": "our DFT code", "energy_above_hull_meV_per_atom": 0, "magnetic_order": "none"}, "run_times": {"this_property": ["Our DFT code, r²SCAN single point with Bader charges (10 atoms, 200 k-points): 13 s on 4 vCPUs (AMD EPYC)."]}}